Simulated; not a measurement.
{"property": "capture of carriers at a defect's level", "host": "wurtzite AlN", "formula": "AlN", "space_group": "P6_3mc", "defect": "Hf on a site of Al next to Zn on a site of Al", "symbol": "Hf_Al–Zn_Al", "level": "(0/-1)", "series": ["Capture at the levels of Hf_Al–Zn_Al in wurtzite AlN", "Capture at the (0/-1) level of Hf_Al in wurtzite AlN, alone and with a neighbouring defect", "Capture at the (0/-1) level of Zn_Al in wurtzite AlN, alone and with a neighbouring defect"], "method": "Every value is calculated by DFT, and not measured, in our plane-wave PAW DFT code. Each is under its method's name: the screened hybrid HSE06; DD-r²SCAN, which is r²SCAN with a share of 1/ε∞ = 0.236 of unscreened exact exchange; the middle-range hybrid HISS; or plain r²SCAN, whose gap is too narrow. The cell has 160 sites, on r²SCAN's lattice, with one mean-value k-point and smooth cutoffs centred on 480 eV (HSE06 and HISS) and 510 eV (DD-r²SCAN and r²SCAN). Each charge's start came from a search of many sites, shapes and spins in r²SCAN and HSE06, on an earlier build. HSE06 relaxed those starts. To find two states that a downhill path joins, one charge's structure is then given the other charge and relaxed. Each method relaxed both states at those spins, and followed each along the line through the minima, with closed shells kept unpolarised. Lower electronic states were searched for at both minima's structures, and not at the other points. The points take a looser SCF tolerance than the default, which moved a test's energy by under 0.2 meV. Where the carrier leaves its orbital on the defect, the difference of the two curves is extended as a straight line. Levels have Kumagai and Oba's correction (Phys. Rev. B 89, 195205), and count from that method's own band edges. The ions beyond the cell are added, as a second vibration that a point charge displaces, to the relaxation energies, Huang–Rhys factors, light, barriers and cross-sections. Cross-sections follow Alkauskas, Yan and Van de Walle (Phys. Rev. B 90, 075202), on each method's anharmonic curves. All take HSE06's electron–phonon coupling with the bands within 26 meV of the edge, uncorrected for the cell's charge, and a point charge's Sommerfeld factor at HSE06's harmonic mean mass. That analysis is by our own code. There is no spin–orbit coupling, dispersion term, vibrational entropy or narrowing of the gap by vibrations.", "lab_check": {"result": "This kind missed most of the marks that were set before it was compared with measurements. Only its levels passed. The figures are HSE06's, mostly for Si, Ge and GaN, and no gate oxide or silicon nitride was checked.", "levels": "Passed in HSE06 and DD-r²SCAN, and missed in the other two. 55 of 57 were found, and missed by 0.13 eV on average (10% of the gap), and by up to 0.67. DD-r²SCAN's missed by 0.13, HISS's by 0.18 and r²SCAN's by 0.28. Differences within a host missed by 0.14 eV, which is 90% of their mean size, though those over 0.2 eV had the right sign in 93% of pairs. The only three in oxides (Ga₂O₃ and ZnO) were all about 0.4 eV too shallow (34 to 71% of their depth). HSE06's gaps of GaN and AlN are 8% too narrow, and the other hybrids' 5 to 16% too wide. Oxides' gaps may be further off.", "relaxation_energies": "Missed. 20 were too large by 0.17 eV on average (53% of the measured mean), as an offset and not a factor, and the other hybrids' were larger still. In GaN about 0.07 eV of that comes from how the measured ones are defined. Changes within a host were good to 28%, and those over 0.1 eV had the right sign in 96% of pairs. Ten phonon energies were 37% too low, largely as they leave out the ions beyond the cell.", "light": "Missed. All 16 energies were too low, by 0.45 eV on average (17%; DD-r²SCAN's missed by 12% and HISS's by 11%) and by up to 1.3 in ZnO, though changes over 0.2 eV within a host all had the right sign. Ten widths in GaN were within 11% on average, but their order was unreliable.", "cross_sections": "Missed badly. 30 of 44 got a value. The 16 that release under three times their relaxation energy were off by a median factor of 10, and by up to 10⁵. The other 14 were off by a median factor of about 6,000, and by up to 10¹⁰ or more, nearly all too low, as were all 7 at attractive centres.", "barriers": "Missed. The cross-sections' own had a value for only 11, which missed by 0.02 eV on average, or as much as their size. Of the 16 classical barriers on the curves, 8 were under 0.1 eV, and the rest were 0.12 to 2.3 eV. So a high barrier or a small cross-section here doesn't show that the real capture is slow."}, "known_error": "A random sample, of 69 levels of 25 defects, was repeated in HSE06 in a cell about twice as large, at one k-point. In gaps over 2 eV the levels moved by 0.3% of the gap on average, the relaxation energies by 1.5% of their mean and the barriers by 5% of theirs. In narrower gaps those were 1.3%, 7% and 27%, the last mostly in a few cases. Cross-sections typically moved under twofold, but at worst by over 10⁵ (in Ge). By the later, fuller set of those repeats, about one in nine distances between the minima, and one in seven Huang–Rhys factors, moved by 10% or more. Searching 26 crossings in all coordinates changed their barriers by about 20% of their mean, and lowered 5 by over 0.1 eV. In a small cell, VASP's HSE06 repeated 172 sums of the two relaxation energies to 0.3% of their mean in the wider gaps, and to 0.5% in the narrower. In one more it ended in another electronic state, and was 55% higher. A barrier that rests on an extended curve is rough. Searching 61 defects again, with three times the random moves, found a lower state at 7 of their 183 stable charges (4%).", "definitions": "Q is the mass-weighted distance along the straight line from the higher charge's minimum (x = 0) to the lower's (x = 1). A charge's relaxation energy is its energy at the other's structure above its own minimum. Its phonon energy is from the cell's curvature along Q about that minimum, and its Huang–Rhys factor counts the phonons in its relaxation. A barrier on the curves is the least classical energy at which the two states meet, with the carrier at its band's edge. Tunnelling or a crossing off the line can make a real activation energy far lower, and a repulsive centre's field adds to it. Marcus's is (released − λ)²/4λ, for the mean relaxation energy λ, where the two are within twofold. A capture is inverted if it releases more than the final charge's relaxation energy. Light's energies are vertical ones, between the level and that band's edge. They're given where they lie in the gap and both charges keep the carrier on the defect, and don't show that it glows. A width is at half height, for a Gaussian. It takes one vibration along the line for all those in the cell, and so is narrower than they would give wherever soft and stiff ones both take part. A cross-section is for direct capture by many phonons alone, into one final structure, and is the coefficient over √(3kT/m), with the density-of-states mass. It leaves out capture through excited or hydrogen-like states, other vibrations, Auger capture and light, so a real one can be far larger. The carrier is taken to be in its band, though many oxides trap holes by themselves. A host's atom between the sites, with an empty site beside it, has sometimes just swung aside by about 1 Å, with its bonds whole. A small v is a vacancy.", "notes_with_values_in_HSE06_unless_they_name_another_method": ["Some of these results are doubtful; see the notes after them."], "band_gap_eV": {"HSE06": 5.59, "DD-r²SCAN": 6.65, "HISS": 6.62, "r²SCAN": 4.91}, "level_above_valence_band_eV": {"HSE06": 5.35, "DD-r²SCAN": 5.86, "HISS": 5.91, "r²SCAN": 4.76}, "distance_between_the_minima_u½Å": {"HSE06": 2.05, "DD-r²SCAN": 2.12, "HISS": 2.09, "r²SCAN": 2.09}, "longest_move_of_an_atom_Å": {"HSE06": 0.11, "DD-r²SCAN": 0.12, "HISS": 0.12, "r²SCAN": 0.12}, "part_of_each_relaxation_energy_from_ions_beyond_the_cell_eV": 0.2, "states": [{"charge": 0, "net_spin_μB": 0, "structure_in_HSE06": "One Hf lies on a 4-fold site of Al, with 5 N at 1.98 to 2.90 Å. One Zn lies on a 4-fold site of Al, with 4 N at 1.98 to 2.06 Å. Those two atoms are 3.05 Å apart.", "relaxation_energy_eV": {"HSE06": 1.03, "DD-r²SCAN": 1.12, "HISS": 1.12, "r²SCAN": 1.05}, "phonon_energy_meV": {"HSE06": 41, "DD-r²SCAN": 42, "HISS": 42, "r²SCAN": 40}, "Huang_Rhys_factor": {"HSE06": 22.0, "DD-r²SCAN": 24.0, "HISS": 24.0, "r²SCAN": 23.0}}, {"charge": -1, "net_spin_μB": 1, "structure_in_HSE06": "One Hf lies on a 4-fold site of Al, with 5 N at 2.04 to 2.90 Å. One Zn lies on a 4-fold site of Al, with 4 N at 2.00 to 2.05 Å. Those two atoms are 3.05 Å apart.", "relaxation_energy_eV": {"HSE06": 0.77, "DD-r²SCAN": 0.92, "HISS": 0.85, "r²SCAN": 0.83}, "phonon_energy_meV": {"HSE06": 38, "DD-r²SCAN": 40, "HISS": 40, "r²SCAN": 38}, "Huang_Rhys_factor": {"HSE06": 17.0, "DD-r²SCAN": 20.0, "HISS": 18.0, "r²SCAN": 18.0}}], "electron_capture": {"reaction": "Hf_Al–Zn_Al(0) + e⁻ → Hf_Al–Zn_Al(-1)", "centre": "neutral", "energy_released_eV": {"HSE06": 0.24, "DD-r²SCAN": 0.79, "HISS": 0.71, "r²SCAN": 0.15}, "barrier_rests_on_an_extended_curve_in": "HISS", "barrier_on_the_curves_eV": {"DD-r²SCAN": 0.01, "HISS": 0.02}, "Marcus's_barrier_eV": {"HSE06": 0.12, "DD-r²SCAN": 0.01, "HISS": 0.02, "r²SCAN": 0.17}, "absorbed_light_that_frees_the_carrier_eV": {"HSE06": 1.27, "DD-r²SCAN": 1.91, "HISS": 1.84, "r²SCAN": 1.19}, "direct_multiphonon_cross_section_at_300_K_cm²": {"HSE06": 1.8e-16, "DD-r²SCAN": 1.4e-14, "HISS": 9.2e-15, "r²SCAN": 2.7e-17}, "its_range_among_the_hybrids_in_decades": 1.9, "in_HSE06": {"coupling_eV_per_u½Å": 0.054, "coupling_taken_at": "Hf_Al–Zn_Al(-1)", "Sommerfeld_factor_at_300_K": 1.0, "coefficient_at_300_K_cm³_per_s": 3.8e-09, "cross_section_cm²": {"150 K": 5.9e-17, "450 K": 3.4e-16}, "its_activation_energy_near_300_K_eV": 0.04}}, "hole_capture": {"reaction": "Hf_Al–Zn_Al(-1) + h⁺ → Hf_Al–Zn_Al(0)", "centre": "attractive", "energy_released_eV": {"HSE06": 5.35, "DD-r²SCAN": 5.86, "HISS": 5.91, "r²SCAN": 4.76}, "barrier_on_the_curves_eV": {"HSE06": "over 2.5", "DD-r²SCAN": "over 2.5", "HISS": "over 2.5", "r²SCAN": "over 2.5"}, "Marcus's_barrier_eV": {"HSE06": "over 2.5", "DD-r²SCAN": "over 2.5", "HISS": "over 2.5", "r²SCAN": "over 2.5"}, "emitted_light_eV": {"HSE06": 4.32, "DD-r²SCAN": 4.74, "HISS": 4.78, "r²SCAN": 3.71}, "its_width_at_0_K_eV": {"HSE06": 0.57, "DD-r²SCAN": 0.59, "HISS": 0.59, "r²SCAN": 0.57}, "doubts_on_the_cross_section": "In HSE06 the capture releases over three times its relaxation energy, where one vibration gives far too little, and other routes usually take over. An attractive centre often captures much faster through its hydrogen-like states.", "direct_multiphonon_cross_section_at_300_K_cm²": {"HSE06": "under 1e-24", "DD-r²SCAN": "under 1e-24", "HISS": "under 1e-24", "r²SCAN": "under 1e-24"}, "in_HSE06": {"coupling_eV_per_u½Å": 0.014, "coupling_taken_at": "Hf_Al–Zn_Al(-1)", "Sommerfeld_factor_at_300_K": 16.0}}, "agreement_between_methods": {"the_level_lies": {"in the gap's upper half": "HSE06, DD-r²SCAN, HISS and r²SCAN"}, "the_lower_barrier_on_the_curves_is": {"the electron's": "HSE06, DD-r²SCAN, HISS and r²SCAN"}, "the_electron's_capture_is": {"not inverted": "HSE06, DD-r²SCAN, HISS and r²SCAN"}, "the_hole's_capture_is": {"inverted": "HSE06, DD-r²SCAN, HISS and r²SCAN"}, "range_of_λ_among_the_hybrids_as_percent_of_its_mean": 13}, "atoms_in_HSE06": {"orbital_that_takes_the_carrier": "By Löwdin's projections at x = 0.5 and one k-point, which can make like atoms differ, it has 42% on Hf1 (mostly d), 9% on Al2 (mostly p), 9% on Al3 (mostly p) and 6% on N1 (mostly p), and 6% on the half of the atoms that is furthest from the defect.", "bonds_and_near_distances_that_change_most_Å_from_0_to_-1": ["N1–Hf1 1.979 → 2.065", "N7–Hf1 2.066 → 2.133", "N10–Al3 1.865 → 1.926", "Al2–N9 1.861 → 1.921", "Al4–N7 1.916 → 1.872", "Al1–N4 1.915 → 1.876"], "columns": "atom | place at x = 0, in Å from the defect's middle | move to x = 1, in Å | moments at x = 0 and 1, in μB | Bader charges likewise", "nearest_atoms": ["Hf1 | -0.80 -0.47 1.21 | -0.10 -0.06 -0.01 | 0.00 0.34 | 2.38 2.04", "Zn1 | 0.80 0.47 -1.21 | -0.01 -0.01 0.06 | 0.00 0.00 | 1.10 1.09", "N1 | 0.88 0.51 0.85 | -0.01 -0.01 0.05 | 0.00 0.03 | -2.10 -2.16", "N2 | 2.42 -0.53 -1.79 | 0.00 0.01 0.01 | 0.00 0.00 | -2.31 -2.32", "N3 | 0.75 2.36 -1.79 | 0.00 -0.01 0.01 | 0.00 0.00 | -2.31 -2.32", "N4 | -2.49 0.53 0.69 | -0.01 0.06 -0.07 | 0.00 0.03 | -2.29 -2.35", "N5 | -0.79 -2.43 0.69 | 0.04 -0.04 -0.07 | 0.00 0.03 | -2.29 -2.35", "N6 | -0.91 -0.53 -1.69 | 0.00 0.00 -0.01 | 0.00 0.00 | -2.32 -2.32", "N7 | -0.81 -0.47 3.27 | 0.03 0.02 0.05 | 0.00 0.04 | -2.29 -2.35", "Al1 | -2.42 0.46 -1.23 | 0.00 0.01 -0.03 | 0.00 0.01 | 2.48 2.48", "Al2 | -3.97 -0.46 1.33 | 0.10 -0.04 0.03 | 0.00 0.10 | 2.48 2.45", "Al3 | -2.38 -3.22 1.32 | 0.01 0.10 0.03 | 0.00 0.10 | 2.48 2.46", "Al4 | 0.78 0.45 3.82 | 0.01 0.01 -0.01 | 0.00 0.01 | 2.48 2.48", "N8 | -3.90 -2.25 0.73 | -0.04 -0.03 -0.04 | 0.00 0.05 | -2.48 -2.52", "N9 | -5.49 0.45 0.73 | 0.04 -0.02 0.02 | 0.00 0.00 | -2.48 -2.48", "N10 | -2.37 -4.99 0.73 | 0.00 0.05 0.02 | 0.00 0.00 | -2.48 -2.48"]}, "curves_in_HSE06": {"columns": "x | Q in u½Å | the cell's energy in eV above its own minimum, of Hf_Al–Zn_Al(0) | of Hf_Al–Zn_Al(-1). Brackets mark a point that the curve leaves out, as one charge's electrons are changing their state there or before it, and a dash one that wasn't obtained.", "points": ["-1.76 | -3.61 | 2.601 | –", "-1.29 | -2.65 | 1.401 | (2.278)", "-0.85 | -1.74 | 0.601 | (1.407)", "-0.41 | -0.84 | 0.141 | (0.840)", "0.00 | 0.00 | 0.000 | (0.570)", "0.25 | 0.51 | 0.052 | 0.361", "0.50 | 1.03 | 0.208 | 0.170", "0.75 | 1.54 | 0.467 | 0.044", "1.00 | 2.05 | 0.828 | 0.000", "1.45 | 2.98 | 1.732 | 0.155", "1.88 | 3.86 | 2.893 | 0.612", "2.31 | 4.75 | 4.368 | 1.408", "2.76 | 5.68 | 6.209 | 2.607"]}, "host_crystal": {"primitive_cell_Å": ["3.1071 0.0000 0.0000", "-1.5536 2.6908 0.0000", "0.0000 0.0000 4.9789"], "supercell_matrix": [[-4, 0, 0], [1, -2, 2], [2, 5, 0]], "nearest_image_Å": 12.4, "means_over_directions_in_r²SCAN": {"optical_permittivity": 4.24, "static_permittivity": 8.23, "mean_longitudinal_optical_phonon_meV": 113}, "masses_of_one_band_and_valley_in_HSE06": {"electron": {"density_of_states": 0.3, "harmonic_mean": 0.3}, "hole": {"density_of_states": 1.6, "harmonic_mean": 0.64}}}, "notes_on_the_results": {"notes_with_values_in_HSE06_unless_they_name_another_method": ["This Hf_Al–Zn_Al(0) lies 0.02 eV above the lowest that was found at that charge. The level between the two charges' lowest states is at 5.37 eV from the valence band's edge.", "In HSE06 and HISS the carrier changes its orbital on the defect between the minima. The curves keep to one orbital, so barriers beyond that change are less sure."]}, "run_times": ["HSE06 relaxation and search for lower electronic states in our DFT code, 3 runs (160 atoms): 18 to 31 s each on one H100.", "HSE06 in our DFT code: both charges' relaxations, the points of both curves, and the searches for lower electronic states (160 atoms): 163 s on one H100.", "HSE06 relaxation of the perfect supercell, and band edges in the primitive cell, in our DFT code (160 atoms): 16 s on one H200.", "HSE06 electron–phonon couplings with the band edges in our DFT code (160 atoms): 89 s on one H100.", "DD-r²SCAN in our DFT code: both charges' relaxations, the points of both curves, and the searches for lower electronic states (160 atoms): 183 s on one H100.", "DD-r²SCAN relaxation of the perfect supercell, and band edges in the primitive cell, in our DFT code (160 atoms): 17 s on one H200.", "HISS in our DFT code: both charges' relaxations, the points of both curves, and the searches for lower electronic states (160 atoms): 265 s on one H100.", "HISS relaxation of the perfect supercell, and band edges in the primitive cell, in our DFT code (160 atoms): 34 s on one H200.", "r²SCAN in our DFT code: both charges' relaxations, the points of both curves, and the searches for lower electronic states (160 atoms): 441 s on 32 vCPUs (Intel Xeon 6975P-C).", "r²SCAN relaxation of the perfect supercell, and band edges in the primitive cell, in our DFT code (160 atoms): 12 s on one H200."]}